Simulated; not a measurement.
{"formula": "Be", "space_group": "P6_3/mmc", "property": "the thermal expansion, the Grüneisen parameter, and the volume and bulk modulus when warm", "method": {"name": "quasi-harmonic phonons, starting from the crystal as relaxed in r²SCAN", "program": "The DFT code; the learned potential PET-OMAD; the learned potential PET-MAD; the learned potential PET-OMat", "settings": {"functional": "PBEsol", "axes": false}, "run_in": "PBEsol", "by_quantity": ["bulk modulus: PBEsol, Reuss's bound at 300 K, on the crystal relaxed again in that", "Grüneisen parameter: PBEsol, quasi-harmonic to first order, at 300 K, on the crystal relaxed again in that", "heat capacity: PBEsol, quasi-harmonic to first order, at constant pressure, with the electrons' part, if any, at 300 K, on the crystal relaxed again in that", "linear thermal expansion: PBEsol, quasi-harmonic to first order, at 300 K, on the crystal relaxed again in that; a mean over directions", "mean linear thermal expansion: PBEsol, quasi-harmonic to first order, on the crystal relaxed again in that; a mean over directions"], "in_general": "Phonons at a few wavevectors are calculated with the crystal pulled and pushed, after relaxing it in the chosen functional. Grüneisen's relation gives the expansion, at the volume of 0 K. Further anharmonicity and magnetic disorder are left out. For 50 simple crystals at 300 K, PBEsol and r²SCAN were typically 5–10% off measurement, and one time in ten a quarter off (Adachi, 2009; Corruccini and Gniewek, 1961; others). The DFT code gives the forces and stresses. Our own scripts take the compliance and the phonons by finite differences, and sum over the modes. Learned potentials, on structures that they relaxed, usually guide the choice of wavevectors and swelling.", "caveats": ["Learned potentials only chose its wavevectors and screened its stability.", "This first-order formula was chosen here over the full quasi-harmonic one because it matched measured expansions better, and this crystal may have been among those compared."]}, "structure": {"cell": {"a": 2.261, "c": 3.571}, "sites": [["Be", "2c", "1/3", "2/3", 0.25]], "relaxed_in": "r²SCAN", "starting_structure": "a measured one from the Crystallography Open Database"}, "values": {"mean_linear_thermal_expansion_at_300_K_by_PBEsol_in_10⁻⁶/K": 10.7, "mean_linear_thermal_expansion_from_300_to_1000_K_by_PBEsol_in_10⁻⁶/K": 14.9, "mean_Grüneisen_parameter_at_300_K_by_PBEsol": 1.15, "thermal_pressure_coefficient_at_300_K_by_PBEsol_in_MPa/K": 3.77, "Reuss_bulk_modulus_at_300_K_by_PBEsol_in_GPa": "116.8 (and 123.8 at 0 K without vibrations)", "heat_capacity_at_constant_pressure_at_300_K_by_PBEsol_in_J/(K·mol_of_atoms)": 16.0, "volume_at_300_K_with_vibrations_by_PBEsol_in_Å³_per_atom": "8.01 (and 7.83 without them)", "mean_linear_thermal_expansion_at_300_K_in_the_full_quasi-harmonic_approximation_by_PBEsol_in_10⁻⁶/K": 11.0, "share_of_the_positive_part_of_the_expansion_at_300_K_that_modes_with_a_negative_Grüneisen_parameter_cancel_by_PBEsol_in_%": 0}, "notes_on_the_results": {"notes": ["Thermal expansion, quasi-harmonic to first order, in the DFT code with PBEsol, after relaxing the crystal again in that method, to 7.83 Å³ per atom. The phonons are frozen waves at 4 special wavevectors, in supercells of up to 8 atoms, with the crystal pulled and pushed by up to 0.8%. The wavevectors were chosen by the learned potentials PET-OMAD and PET-MAD, which give 13.5 and 8.8 × 10⁻⁶/K for the mean coefficient, on structures that the potentials relaxed and DFT didn't. In our tests such a set typically missed a denser one's mean coefficient by 1%, and one time in ten by 4%.", "At 300 K the mean linear coefficient is 10.7 × 10⁻⁶/K. The mean coefficient is 1.0 at 100 K, 6.4 at 200 K, 13.0 at 400 K, 14.3 at 500 K, 15.6 at 700 K, 16.4 at 1000 K and 16.7 at 1300 K, and averages 14.9 from 300 to 1000 K. The modes and the stiffness are kept as at 0 K, so a real crystal's coefficient usually rises further when hot.", "At 300 K the coefficient is the mean Grüneisen parameter, 1.15, times the heat capacity, 3.28 J/(K cm³), over three times the bulk modulus, 117.9 GPa by Reuss's bound, all at the volume that zero-point motion gives at 0 K. The first two multiply to the thermal pressure coefficient, by which the pressure rises at fixed volume: 3.77 MPa/K. The full quasi-harmonic approximation, which lets the crystal soften as it swells and here, as a simplification, takes each frequency as a straight line in the strain, gives 11.0 × 10⁻⁶/K, which is no surer.", "The lowest third of the modes, at 381 cm⁻¹ on average, have a Grüneisen parameter of 1.02, and add 3.8 × 10⁻⁶/K to the mean coefficient. For the middle third (503 cm⁻¹) those are 1.20 and 3.7, and for the highest (617 cm⁻¹) 1.30 and 3.2. In our test, a finer set of wavevectors typically moved such a parameter by under 0.1, but by up to 0.4, and a frequency by up to 6%. No mode at these wavevectors has a negative Grüneisen parameter.", "Zero-point motion changes the static crystal's volume by +1.88%, and warming to 300 K by a further +0.38%, which makes 8.01 Å³ per atom. That takes the bulk modulus from the static crystal's 123.8 GPa to 116.8. The heat capacity at 300 K is 15.8 J/(K·mol of atoms) at constant volume, and 16.0 at constant pressure.", "The calculated modes' frequencies follow, in cm⁻¹ at the volume of 0 K, with each one's Grüneisen parameter under an even pressure in brackets. At q = (0, 0, 1/4), which stands for 6.2% of the zone: 2 × 205 (0.67), 293 (1.20), 2 × 444 (0.83), 632 (1.38). At q = (1/4, 0, 1/4), which stands for 37.5% of the zone: 323 (0.98), 365 (1.04), 479 (1.07), 482 (1.29), 486 (1.28), 664 (1.22). At q = (1/2, 0, 1/4), which stands for 18.8% of the zone: 427 (1.01), 477 (0.99), 545 (1.18), 555 (1.21), 606 (1.44), 626 (1.45). At q = (1/4, 1/4, 1/4), which stands for 37.5% of the zone: 433 (1.24), 434 (0.99), 544 (1.26), 548 (1.22), 615 (1.33), 646 (1.28). Here q is in the reciprocal axes of the conventional cell.", "In DFT the crystal is stable at the wavevectors that were calculated, near the volume that zero-point motion gives it, and hasn't been tested elsewhere. The electrons are smeared by 0.25 eV, which can hide an instability that comes from states near the Fermi level. The crystal is stable throughout the zone in the learned potentials PET-OMAD, PET-MAD and PET-OMat, on structures that the potentials relaxed and DFT didn't. Left out are defects, melting and other changes of phase, and any anharmonicity beyond the modes' shift with strain."], "on_the_method": {"caveats": ["The wavevectors were chosen by the learned potentials PET-OMAD and PET-MAD, which give 13.5 and 8.8 × 10⁻⁶/K for the mean coefficient, on structures that the potentials relaxed and DFT didn't. In our tests such a set typically missed a denser one's mean coefficient by 1%, and one time in ten by 4%.", "For the middle third (503 cm⁻¹) those are 1.20 and 3.7, and for the highest (617 cm⁻¹) 1.30 and 3.2. In our test, a finer set of wavevectors typically moved such a parameter by under 0.1, but by up to 0.4, and a frequency by up to 6%."]}}, "run_times": {"this_calculation": ["PBEsol single point, 21 runs: from 1 s (2 atoms, 700 k-points) to 6 s (8 atoms, 480 k-points) on 4 vCPUs, summing to 67 s.", "PBEsol relaxation, 2 runs (2 atoms, 4 steps): 5 s (6,776 k-points) and 10 s (15,979 k-points) on 4 vCPUs (Intel Xeon).", "The learned potential PET-OMAD, relaxation, and quasi-harmonic phonons in supercells (2-atom unit cell): 20 s on 4 vCPUs (Intel Xeon).", "The learned potential PET-MAD, relaxation, and quasi-harmonic phonons in supercells (2-atom unit cell): 30 s on 4 vCPUs (Intel Xeon).", "The learned potential PET-OMat, relaxation, and quasi-harmonic phonons in supercells (2-atom unit cell): 16 s on 4 vCPUs (Intel Xeon).", "Together these used 9.9 vCPU-minutes."]}}